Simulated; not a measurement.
{"formula": "Rb2LiVSe4", "space_group": "Fddd", "property": "effective masses", "method": {"name": "r²SCAN+rVV10 without spin–orbit coupling or phonons, as the bare bands' conductivity masses, averaged over each edge's carriers at 300 K", "program": "The DFT code and BoltzTraP2 26.3.1", "known_error": "In our tests against HSE06 with spin–orbit coupling, r²SCAN's mean masses were 8% off for the electrons of 12 semiconductors and 13% off for the holes of nine, which were mostly too light."}, "notes": ["A carrier's mass is the harmonic mean over directions.", "The distance to the next band is the least at one k-point, among the states within 0.1 eV of the edge.", "Values are capped at 50 mₑ. A heavier mass is only rough, and the interpolation's noise can make it far too light.", "The remaining notes are on the crystal's structure and ground state.", "The gap in r²SCAN+rVV10 is typically 20 to 30% too narrow, by our tests."], "structure": {"origin_choice": 2, "cell": {"a": 6.037, "b": 13.368, "c": 23.784}, "sites": [["Rb", "16g", 0.125, 0.125, 0.4453], ["Li", "8a", 0.125, 0.125, 0.125], ["V", "8b", 0.125, 0.125, 0.625], ["Se", "32h", 0.0945, 0.277, 0.9302]], "relaxed_in": "r²SCAN+rVV10", "starting_structure": "a calculated one, made by putting other elements into a structure from the Materials Project or the Crystallography Open Database and relaxing it with the learned potential PET-OMat"}, "values": {"electron_mass_mₑ": 1.9, "electron_masses_by_direction_mₑ": {"along a": 1.1, "along c": 2.3, "along b": 3.9}, "electron_density_of_states_mass_mₑ": 1.9, "effective_density_of_conduction_states_at_300_K_per_cm3": 6.8e+19, "conduction_bottom_at": "Γ", "distance_to_the_next_conduction_band_eV": 0.03, "hole_mass_mₑ": 1.6, "hole_masses_by_direction_mₑ": {"along a": 0.97, "along b": 1.2, "along c": "over 50"}, "hole_density_of_states_mass_mₑ": 3.0, "effective_density_of_valence_states_at_300_K_per_cm3": 1.3e+20, "valence_top_at": "Γ", "distance_to_the_next_valence_band_eV": 0.0}, "ground_state": {"method": "r²SCAN+rVV10", "program": "dft", "energy_above_hull_meV_per_atom": 0, "magnetic_order": "none"}, "notes_on_the_results": {"notes": ["Holes, whose edge lies at Γ: 0.97 mₑ along a, 1.21 along b and 120 along c, with a harmonic mean of 1.60. Their density-of-states mass, with all bands and valleys, is 3.03 mₑ. At the edge's own wavevector, the next band lies 0.02 eV lower. Among the states within 0.1 eV of the edge, that vertical distance falls to zero."]}, "run_times": {"this_property": ["r²SCAN+rVV10 single point with band energies, 5 runs (16 atoms, 20 k-points): from 14 s (bands at 37 k-points) to 55 s (bands at 320 k-points) on 16 vCPUs, summing to 2.6 min.", "BoltzTraP2, band interpolation and Boltzmann transport (16 atoms, 8 bands, 231 irreducible k-points): 7 s on 4 vCPUs (Intel Xeon).", "Together these used 42 vCPU-minutes."]}}